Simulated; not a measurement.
{"formula": "Y4GaSi3", "space_group": "Pmm2", "property": "orbital make-up of the electronic states", "method": {"name": "r²SCAN, with Löwdin's projections of the states", "program": "our DFT code", "known_error": "In our tests on 61 crystals, our DFT code and VASP agreed within 0.05 eV on a centre and 1 point on a share nine times in ten, but another choice of orbitals often changes a share by 10 to 60% of itself, and typically moves a centre by 0.1 eV, or by 0.3 for an early metal's d and 0.7 for a metal's p."}, "notes": ["Our DFT code projects the states on free atoms' orbitals, made orthogonal by Löwdin's method, and our own script averages over energy, so counts and shares are approximate.", "A shell's centre is the mean energy of the middle 80% of its filled states, over all its element's atoms, and its marks are the means around their 10% and 90% points. Its count includes its share of the bonds, so a formally empty shell has one too.", "Energies are from the Fermi level, and states are counted down to −17 eV. A shell may have gaps between its marks, so its centre is a mean and needn't be a level. Weight in a distant band can pull a mark far out, and the centre too.", "Densities of states are of both spins, and are converged to about 5%, except beside narrow peaks and in dips. Those at the Fermi level are averaged over about 0.1 eV, so beside a steep edge they take in its tail.", "The rest of the states lies in shells that aren't named, such as most elements' outer s, or in no orbital, as between the atoms. Most metals' empty p shells aren't projected on, so their neighbours' counts and shares take in part of that weight.", "The d shell of Y is wide enough to take in part of the neighbours' states, so its weight in the filled states and at the Fermi level can be too high."], "caution": "The crystal's structure or ground state is in some doubt; see the notes after the results.", "structure": {"cell": {"a": 3.892, "b": 4.291, "c": 10.659}, "sites": [["Y", "1a", 0, 0, 0], ["Y", "1b", 0, 0.5, 0.4951], ["Y", "1c", 0.5, 0, 0.2781], ["Y", "1d", 0.5, 0.5, 0.7798], ["Ga", "1a", 0, 0, 0.7125], ["Si", "1b", 0, 0.5, 0.2139], ["Si", "1c", 0.5, 0, 0.5617], ["Si", "1d", 0.5, 0.5, 0.0648]], "relaxed_in": "r²SCAN", "starting_structure": "a calculated one from the Alexandria database"}, "values": {"filled_shells": {"Y 4d": {"electrons_per_atom": 2.1, "centre_eV": -2.03, "lower_mark_eV": -6.5, "upper_mark_eV": -0.3}, "Ga 4s": {"electrons_per_atom": 1.1, "centre_eV": -6.56, "lower_mark_eV": -9.3, "upper_mark_eV": -3.1}, "Ga 4p": {"electrons_per_atom": 2.4, "centre_eV": -2.34, "lower_mark_eV": -6.7, "upper_mark_eV": -0.7}, "Si 3p": {"electrons_per_atom": 3.0, "centre_eV": -2.9, "lower_mark_eV": -6.1, "upper_mark_eV": -1.3}}, "states_at_the_fermi_level_per_eV_per_atom": 0.49, "mean_states_per_eV_per_atom_in_ranges_from_the_fermi_level": {"−1.5 to 0 eV": 0.49, "−0.3 to 0 eV": 0.42, "0 to 0.3 eV": 0.56, "0 to 1.5 eV": 0.48}, "shares_at_the_fermi_level_percent": {"Y 4d": 75, "Si 3p": 12, "Ga 4p": 6, "the rest": 6}, "states_at_the_fermi_level_per_eV_per_atom_of_its_element": {"Y 4d": 0.74, "Ga 4s": 0.011, "Ga 4p": 0.24, "Si 3p": 0.15}}, "ground_state": {"method": "r²SCAN", "program": "our DFT code", "energy_above_hull_meV_per_atom": 4, "magnetic_order": "ferrimagnetic", "kind_of_order_is_decided_in_this_method": false}, "notes_on_the_results": {"notes": ["Within 1.5 eV of the Fermi level the density of states, per eV and atom and averaged over about 0.1 eV, is highest (0.68) at −0.55 eV. Within 1.5 eV of the Fermi level it is lowest (0.35) at +1.10 eV.", "The remaining notes are on the crystal's structure and ground state.", "The magnetic order is undecided, since the lowest states are too close to rank with confidence. DFT often gives a metal weak moments that the real one lacks, so this one's may not be real."]}, "run_times": {"this_property": ["Our DFT code, r²SCAN single point with density of states (8 atoms, 288 k-points, 1,785-point k-mesh for the density of states, spin-polarised): 3.0 min on 16 vCPUs (AMD EPYC)."]}}